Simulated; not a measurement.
{"formula": "C9H8N2S5", "space_group": "P-1", "property": "Bader charges", "method": {"name": "r²SCAN+rVV10, with Bader's analysis of the density", "program": "our DFT code", "known_error": "In our tests on over 100 crystals, our DFT code's and VASP's mean charges of an element differed by 0.01 e in the median, and by about 0.3 e at most, in perchlorates, where our DFT code's match a calculation with all the electrons."}, "notes": ["Sites are numbered by element in the order of the structure's list, and are given only where an element's atoms differ by 0.05 e or more.", "A Bader charge is not an oxidation state: in a salt it's usually smaller, and in an alloy it also counts how the atoms share the space.", "Our own script averages the atoms' charges, and gives any maximum of the density on a bond between two like atoms of a non-metal or metalloid to those atoms.", "The remaining notes are on the crystal's structure and ground state.", "In a crystal of molecules, the gap in r²SCAN+rVV10 was typically 35 to 45% narrower than by G₀W₀ in our tests."], "values": {"mean_charges_e": {"C": 0.11, "H": 0.1, "N": -1.32, "S": 0.17}, "charges_of_unlike_sites_e": {"C1": 0.1, "C2": -0.1, "C3": 0.95, "C4": -0.09, "C5": 0.94, "C6": -0.39, "C7": -0.48, "C8": 0.09, "C9": -0.06, "H1": 0.14, "H2": 0.09, "H3": 0.09, "H4": 0.11, "H5": 0.09, "H6": 0.07, "H7": 0.12, "H8": 0.11, "S1": 0.28, "S2": 0.06, "S3": 0.2, "S4": 0.1, "S5": 0.24}, "mean_basin_volumes_Å3": {"C": 9.5, "H": 5.8, "N": 22.8, "S": 25.2}}, "structure": {"cell": {"a": 7.959, "b": 8.876, "c": 9.328, "alpha": 91.25, "beta": 112, "gamma": 92.17}, "sites": [["C", "2i", 0.0257, 0.4128, 0.2665], ["C", "2i", 0.0457, 0.244, 0.2457], ["C", "2i", 0.1235, 0.558, 0.6853], ["C", "2i", 0.244, 0.1727, 0.8303], ["C", "2i", 0.3344, 0.383, 0.0239], ["C", "2i", 0.3402, 0.1749, 0.5063], ["C", "2i", 0.3708, 0.862, 0.2913], ["C", "2i", 0.3999, 0.2579, 0.9605], ["C", "2i", 0.4375, 0.1158, 0.6488], ["H", "2i", 0.0012, 0.4664, 0.1564], ["H", "2i", 0.0832, 0.8107, 0.8299], ["H", "2i", 0.1429, 0.225, 0.191], ["H", "2i", 0.1498, 0.4663, 0.3517], ["H", "2i", 0.1447, 0.1229, 0.8727], ["H", "2i", 0.1738, 0.2468, 0.7371], ["H", "2i", 0.4656, 0.1813, 0.0533], ["H", "2i", 0.5023, 0.3026, 0.9185], ["N", "2i", 0.2436, 0.5358, 0.648], ["N", "2i", 0.2776, 0.4813, 0.0725], ["S", "2i", 0.1081, 0.1419, 0.4229], ["S", "2i", 0.2161, 0.92, 0.128], ["S", "2i", 0.2904, 0.7604, 0.4104], ["S", "2i", 0.325, 0.0161, 0.7499], ["S", "2i", 0.4597, 0.2774, 0.4182]], "relaxed_in": "r²SCAN+rVV10", "starting_structure": "a measured one from the Crystallography Open Database"}, "ground_state": {"method": "r²SCAN+rVV10", "program": "our DFT code", "energy_above_hull_meV_per_atom": 276, "magnetic_order": "none"}, "run_times": {"this_property": ["Our DFT code, r²SCAN+rVV10 single point with Bader charges (48 atoms, 72 k-points): 27 s on 16 vCPUs (Intel Xeon)."]}}